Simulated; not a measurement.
{"formula": "La2Mo2O9", "space_group": "P1", "property": "infrared spectrum", "method": {"name": "r²SCAN, from the harmonic vibrations at Γ and the Born charges", "program": "dft", "known_error": "In our tests of r²SCAN on 200 measured infrared and Raman lines of 41 crystals, half of the frequencies were within 1.6% and nine in ten within 7%, soft ones worst, but no intensity was compared with a measurement."}, "notes": ["By symmetry, the optical modes are 75A, seen in both Raman and infrared spectra.", "Only a few kinds of bond are examined in naming a mode's motion, so it may also stretch others.", "The lines are at their harmonic, transverse frequencies. Stability away from Γ wasn't calculated. Intensities are areas, averaged over directions and for a mole of the formula as it's written. A relative one has the largest as 100. Only the main shares of the kinetic energy are given.", "The remaining notes are on the crystal's structure and ground state.", "In a wide-gap oxide of Ti, V, Nb, Ta, Mo or W, the gap in r²SCAN is typically 0 to 15% below the measured edge of absorption, by our tests."], "caution": "Some of these results are doubtful; see the notes after them.", "structure": {"cell": {"a": 7.177, "b": 7.218, "c": 7.234, "alpha": 92.16, "beta": 91.44, "gamma": 90.25}, "sites": [["La", "1a", 0, 0, 0], ["La", "1a", 0.1788, 0.3116, 0.5004], ["La", "1a", 0.5089, 0.7889, 0.7454], ["La", "1a", 0.7367, 0.5184, 0.1749], ["Mo", "1a", 0.1838, 0.4555, 0.9768], ["Mo", "1a", 0.54, 0.9807, 0.1941], ["Mo", "1a", 0.6447, 0.3268, 0.638], ["Mo", "1a", 0.986, 0.8391, 0.5221], ["O", "1a", 0.0073, 0.9789, 0.3311], ["O", "1a", 0.0354, 0.6508, 0.0186], ["O", "1a", 0.057, 0.3222, 0.1623], ["O", "1a", 0.1034, 0.249, 0.8216], ["O", "1a", 0.1936, 0.8891, 0.6456], ["O", "1a", 0.2786, 0.5353, 0.7508], ["O", "1a", 0.3507, 0.9228, 0.0248], ["O", "1a", 0.3937, 0.1151, 0.3419], ["O", "1a", 0.3989, 0.4774, 0.0993], ["O", "1a", 0.5012, 0.1459, 0.7082], ["O", "1a", 0.5233, 0.4684, 0.4791], ["O", "1a", 0.6243, 0.8214, 0.3707], ["O", "1a", 0.6901, 0.8085, 0.0246], ["O", "1a", 0.6962, 0.1609, 0.1262], ["O", "1a", 0.7061, 0.4787, 0.8285], ["O", "1a", 0.8261, 0.9038, 0.697], ["O", "1a", 0.8424, 0.2508, 0.5217], ["O", "1a", 0.974, 0.6017, 0.4476]], "relaxed_in": "r²SCAN", "starting_structure": "a calculated one from the Alexandria database"}, "values": {"infrared_active_lines": 75, "strongest_line_cm-1": 830, "its_intensity_km_per_mol": 860, "total_intensity_km_per_mol": 12836, "highest_polar_longitudinal_frequency_cm-1": 956, "lines": [{"frequency_cm-1": 47, "symmetry": "A", "relative_intensity": 2, "raman_active": true, "kinetic_energy": "Mo 38%, La 35%, O 27%"}, {"frequency_cm-1": 58, "symmetry": "A", "relative_intensity": 0, "raman_active": true, "kinetic_energy": "La 52%, Mo 26%, O 22%"}, {"frequency_cm-1": 75, "symmetry": "A", "relative_intensity": 3, "raman_active": true, "kinetic_energy": "La 60%, Mo 22%, O 18%"}, {"frequency_cm-1": 80, "symmetry": "A", "relative_intensity": 11, "raman_active": true, "kinetic_energy": "La 63%, O 23%"}, {"frequency_cm-1": 81, "symmetry": "A", "relative_intensity": 2, "raman_active": true, "kinetic_energy": "La 46%, O 37%, Mo 17%"}, {"frequency_cm-1": 84, "symmetry": "A", "relative_intensity": 9, "raman_active": true, "kinetic_energy": "La 50%, O 30%, Mo 20%"}, {"frequency_cm-1": 89, "symmetry": "A", "relative_intensity": 5, "raman_active": true, "kinetic_energy": "La 47%, O 35%, Mo 18%"}, {"frequency_cm-1": 92, "symmetry": "A", "relative_intensity": 2, "raman_active": true, "kinetic_energy": "La 59%, O 21%, Mo 20%"}, {"frequency_cm-1": 99, "symmetry": "A", "relative_intensity": 12, "raman_active": true, "kinetic_energy": "La 65%, O 23%"}, {"frequency_cm-1": 103, "symmetry": "A", "relative_intensity": 8, "raman_active": true, "kinetic_energy": "La 50%, O 28%, Mo 21%"}, {"frequency_cm-1": 109, "symmetry": "A", "relative_intensity": 12, "raman_active": true, "kinetic_energy": "La 47%, O 34%, Mo 19%"}, {"frequency_cm-1": 111, "symmetry": "A", "relative_intensity": 4, "raman_active": true, "kinetic_energy": "O 53%, La 25%, Mo 23%"}, {"frequency_cm-1": 121, "symmetry": "A", "relative_intensity": 9, "raman_active": true, "kinetic_energy": "O 47%, La 31%, Mo 22%"}, {"frequency_cm-1": 124, "symmetry": "A", "relative_intensity": 9, "raman_active": true, "kinetic_energy": "O 47%, La 36%, Mo 17%"}, {"frequency_cm-1": 131, "symmetry": "A", "relative_intensity": 7, "raman_active": true, "kinetic_energy": "O 48%, La 28%, Mo 24%"}, {"frequency_cm-1": 135, "symmetry": "A", "relative_intensity": 6, "raman_active": true, "kinetic_energy": "La 41%, O 37%, Mo 22%"}, {"frequency_cm-1": 140, "symmetry": "A", "relative_intensity": 10, "raman_active": true, "kinetic_energy": "O 54%, La 23%, Mo 23%"}, {"frequency_cm-1": 145, "symmetry": "A", "relative_intensity": 25, "raman_active": true, "kinetic_energy": "La 40%, O 34%, Mo 27%"}, {"frequency_cm-1": 152, "symmetry": "A", "relative_intensity": 20, "raman_active": true, "kinetic_energy": "O 41%, Mo 33%, La 26%"}, {"frequency_cm-1": 155, "symmetry": "A", "relative_intensity": 11, "raman_active": true, "kinetic_energy": "O 39%, La 36%, Mo 25%"}, {"frequency_cm-1": 159, "symmetry": "A", "relative_intensity": 5, "raman_active": true, "kinetic_energy": "O 51%, La 33%, Mo 17%"}, {"frequency_cm-1": 161, "symmetry": "A", "relative_intensity": 18, "raman_active": true, "kinetic_energy": "O 60%, Mo 21%, La 19%"}, {"frequency_cm-1": 167, "symmetry": "A", "relative_intensity": 5, "raman_active": true, "kinetic_energy": "O 72%, Mo 19%"}, {"frequency_cm-1": 172, "symmetry": "A", "relative_intensity": 27, "raman_active": true, "kinetic_energy": "O 49%, Mo 32%, La 19%"}, {"frequency_cm-1": 185, "symmetry": "A", "relative_intensity": 5, "raman_active": true, "kinetic_energy": "O 75%, Mo 15%"}, {"frequency_cm-1": 188, "symmetry": "A", "relative_intensity": 3, "raman_active": true, "kinetic_energy": "O 78%"}, {"frequency_cm-1": 190, "symmetry": "A", "relative_intensity": 4, "raman_active": true, "kinetic_energy": "O 77%, Mo 17%"}, {"frequency_cm-1": 195, "symmetry": "A", "relative_intensity": 1, "raman_active": true, "kinetic_energy": "O 75%", "motion": "stretches La–O"}, {"frequency_cm-1": 198, "symmetry": "A", "relative_intensity": 4, "raman_active": true, "kinetic_energy": "O 80%"}, {"frequency_cm-1": 203, "symmetry": "A", "relative_intensity": 11, "raman_active": true, "kinetic_energy": "O 74%"}, {"frequency_cm-1": 210, "symmetry": "A", "relative_intensity": 2, "raman_active": true, "kinetic_energy": "O 76%"}, {"frequency_cm-1": 217, "symmetry": "A", "relative_intensity": 4, "raman_active": true, "kinetic_energy": "O 82%", "motion": "stretches La–O"}, {"frequency_cm-1": 227, "symmetry": "A", "relative_intensity": 1, "raman_active": true, "kinetic_energy": "O 93%"}, {"frequency_cm-1": 244, "symmetry": "A", "relative_intensity": 8, "raman_active": true, "kinetic_energy": "O 81%", "motion": "stretches La–O"}, {"frequency_cm-1": 247, "symmetry": "A", "relative_intensity": 1, "raman_active": true, "kinetic_energy": "O 80%", "motion": "stretches La–O"}, {"frequency_cm-1": 267, "symmetry": "A", "relative_intensity": 0, "raman_active": true, "kinetic_energy": "O 89%", "motion": "bends MoO₅ groups"}, {"frequency_cm-1": 273, "symmetry": "A", "relative_intensity": 4, "raman_active": true, "kinetic_energy": "O 88%", "motion": "bends MoO₄ groups"}, {"frequency_cm-1": 287, "symmetry": "A", "relative_intensity": 13, "raman_active": true, "kinetic_energy": "O 87%"}, {"frequency_cm-1": 297, "symmetry": "A", "relative_intensity": 5, "raman_active": true, "kinetic_energy": "O 86%", "motion": "bends MoO₅ groups"}, {"frequency_cm-1": 309, "symmetry": "A", "relative_intensity": 33, "raman_active": true, "kinetic_energy": "O 87%", "motion": "stretches La–O"}, {"frequency_cm-1": 310, "symmetry": "A", "relative_intensity": 1, "raman_active": true, "kinetic_energy": "O 93%", "motion": "bends MoO₄ groups"}, {"frequency_cm-1": 328, "symmetry": "A", "relative_intensity": 14, "raman_active": true, "kinetic_energy": "O 92%", "motion": "bends MoO₄ groups"}, {"frequency_cm-1": 338, "symmetry": "A", "relative_intensity": 21, "raman_active": true, "kinetic_energy": "O 89%", "motion": "bends MoO₄ groups"}, {"frequency_cm-1": 339, "symmetry": "A", "relative_intensity": 12, "raman_active": true, "kinetic_energy": "O 89%", "motion": "bends MoO₄ groups"}, {"frequency_cm-1": 349, "symmetry": "A", "relative_intensity": 8, "raman_active": true, "kinetic_energy": "O 89%", "motion": "bends MoO₄ groups"}, {"frequency_cm-1": 354, "symmetry": "A", "relative_intensity": 4, "raman_active": true, "kinetic_energy": "O 87%", "motion": "bends MoO₄ groups"}, {"frequency_cm-1": 360, "symmetry": "A", "relative_intensity": 29, "raman_active": true, "kinetic_energy": "O 79%, Mo 19%"}, {"frequency_cm-1": 368, "symmetry": "A", "relative_intensity": 2, "raman_active": true, "kinetic_energy": "O 85%", "motion": "bends MoO₅ groups"}, {"frequency_cm-1": 376, "symmetry": "A", "relative_intensity": 28, "raman_active": true, "kinetic_energy": "O 83%, Mo 16%", "motion": "bends MoO₅ groups"}, {"frequency_cm-1": 380, "symmetry": "A", "relative_intensity": 9, "raman_active": true, "kinetic_energy": "O 85%", "motion": "bends MoO₅ groups"}, {"frequency_cm-1": 387, "symmetry": "A", "relative_intensity": 15, "raman_active": true, "kinetic_energy": "O 89%", "motion": "stretches La–O"}, {"frequency_cm-1": 393, "symmetry": "A", "relative_intensity": 19, "raman_active": true, "kinetic_energy": "O 89%", "motion": "bends MoO₅ groups"}, {"frequency_cm-1": 400, "symmetry": "A", "relative_intensity": 12, "raman_active": true, "kinetic_energy": "O 88%", "motion": "bends MoO₅ groups"}, {"frequency_cm-1": 412, "symmetry": "A", "relative_intensity": 8, "raman_active": true, "kinetic_energy": "O 90%", "motion": "bends MoO₄ groups"}, {"frequency_cm-1": 449, "symmetry": "A", "relative_intensity": 10, "raman_active": true, "kinetic_energy": "O 96%", "motion": "bends MoO₅ groups"}, {"frequency_cm-1": 487, "symmetry": "A", "relative_intensity": 17, "raman_active": true, "kinetic_energy": "O 97%", "motion": "bends MoO₅ groups"}, {"frequency_cm-1": 506, "symmetry": "A", "relative_intensity": 27, "raman_active": true, "kinetic_energy": "O 98%", "motion": "stretches Mo–O antisymmetrically"}, {"frequency_cm-1": 522, "symmetry": "A", "relative_intensity": 82, "raman_active": true, "kinetic_energy": "O 93%", "motion": "stretches La–O"}, {"frequency_cm-1": 559, "symmetry": "A", "relative_intensity": 23, "raman_active": true, "kinetic_energy": "O 96%", "motion": "stretches Mo–O antisymmetrically"}, {"frequency_cm-1": 581, "symmetry": "A", "relative_intensity": 69, "raman_active": true, "kinetic_energy": "O 92%", "motion": "stretches Mo–O antisymmetrically"}, {"frequency_cm-1": 665, "symmetry": "A", "relative_intensity": 95, "raman_active": true, "kinetic_energy": "O 81%, Mo 19%", "motion": "stretches Mo–O antisymmetrically"}, {"frequency_cm-1": 680, "symmetry": "A", "relative_intensity": 70, "raman_active": true, "kinetic_energy": "O 86%", "motion": "stretches Mo–O antisymmetrically"}, {"frequency_cm-1": 696, "symmetry": "A", "relative_intensity": 47, "raman_active": true, "kinetic_energy": "O 84%, Mo 16%", "motion": "stretches Mo–O antisymmetrically"}, {"frequency_cm-1": 743, "symmetry": "A", "relative_intensity": 80, "raman_active": true, "kinetic_energy": "O 85%", "motion": "stretches Mo–O antisymmetrically"}, {"frequency_cm-1": 782, "symmetry": "A", "relative_intensity": 87, "raman_active": true, "kinetic_energy": "O 81%, Mo 19%", "motion": "stretches Mo–O antisymmetrically"}, {"frequency_cm-1": 815, "symmetry": "A", "relative_intensity": 34, "raman_active": true, "kinetic_energy": "O 81%, Mo 19%", "motion": "stretches Mo–O antisymmetrically"}, {"frequency_cm-1": 825, "symmetry": "A", "relative_intensity": 46, "raman_active": true, "kinetic_energy": "O 82%, Mo 18%", "motion": "stretches Mo–O antisymmetrically"}, {"frequency_cm-1": 830, "symmetry": "A", "relative_intensity": 100, "raman_active": true, "kinetic_energy": "O 81%, Mo 19%", "motion": "stretches Mo–O antisymmetrically"}, {"frequency_cm-1": 850, "symmetry": "A", "relative_intensity": 54, "raman_active": true, "kinetic_energy": "O 86%", "motion": "stretches Mo–O"}, {"frequency_cm-1": 852, "symmetry": "A", "relative_intensity": 35, "raman_active": true, "kinetic_energy": "O 84%, Mo 16%", "motion": "stretches Mo–O antisymmetrically"}, {"frequency_cm-1": 864, "symmetry": "A", "relative_intensity": 29, "raman_active": true, "kinetic_energy": "O 92%", "motion": "stretches Mo–O"}, {"frequency_cm-1": 878, "symmetry": "A", "relative_intensity": 15, "raman_active": true, "kinetic_energy": "O 92%", "motion": "stretches Mo–O"}, {"frequency_cm-1": 889, "symmetry": "A", "relative_intensity": 62, "raman_active": true, "kinetic_energy": "O 82%, Mo 17%", "motion": "stretches Mo–O antisymmetrically"}, {"frequency_cm-1": 934, "symmetry": "A", "relative_intensity": 9, "raman_active": true, "kinetic_energy": "O 98%", "motion": "stretches Mo–O symmetrically"}, {"frequency_cm-1": 951, "symmetry": "A", "relative_intensity": 4, "raman_active": true, "kinetic_energy": "O 98%", "motion": "stretches Mo–O symmetrically"}]}, "ground_state": {"method": "r²SCAN", "program": "dft", "energy_above_hull_meV_per_atom": 22, "magnetic_order": "none"}, "notes_on_the_results": {"notes": ["The second strongest line, at 665 cm⁻¹, is 95% as strong as the strongest, so a small error could make them change places.", "The Born charges, as means over directions and each element's atoms, are 4.71 for La, 4.93 for Mo and −2.14 for O. A line's dipole needn't follow from the mean Born charges, since their principal values run from 3.43 to 6.20 for La, from 3.58 to 7.08 for Mo and from −5.35 to −0.62 for O.", "The remaining notes are on the crystal's structure and ground state.", "Another structure of this formula, one built by analogy in space group P-1, lies 22 meV per atom below the crystal."]}, "run_times": {"this_property": ["r²SCAN DFPT Γ-point phonons, permittivity and Born charges with their ground state (26 atoms, 36 k-points, further k-points of its own for the field's response): 3.6 min on 16 vCPUs (Intel Xeon)."]}}